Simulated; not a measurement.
{"formula": "K", "space_group": "Im-3m", "property": "the elastic constants, and the bulk, shear and Young's moduli", "method": {"name": "small strains, starting from the crystal as relaxed in PBE+D3", "program": "our DFT code", "run_in": "PBE+D3", "as_run": ["Our DFT code strained the relaxed crystal, in PBE+D3."], "in_general": "The cell is strained slightly along each independent direction, its atoms are relaxed, and the elastic constants are read from the stresses, in the ground state's own method and magnetic order. The moduli are Hill's means for a dense polycrystal at 0 K. They say how a perfect crystal gives at first, and nothing of when it yields or breaks. Our DFT code, VASP or ABINIT gives the forces and stresses, and our own scripts fit the constants to them. Outside our DFT code they also relax the atoms, and they correct VASP's stress for its cutoff."}, "notes": ["Our DFT code strained the relaxed crystal, in PBE+D3."], "caution": "Some of these results are doubtful; see the notes after them.", "values": {"bulk_modulus_in_GPa": 4, "shear_modulus_in_GPa": 2, "Young's_modulus_in_GPa": 4}, "structure": {"cell": {"a": 5.162}, "sites": [["K", "2a", 0, 0, 0]], "relaxed_in": "PBE+D3", "starting_structure": "a measured one from the Crystallography Open Database"}, "notes_on_the_results": {"notes": ["Elastic constants in GPa (atoms relaxed under strains of about 2%): C₁₁ = 4.8, C₁₂ = 3.9, C₄₄ = 3.1.", "A polycrystal, by Hill's mean: bulk modulus 4.2 GPa, shear modulus 1.5 GPa, Young's modulus 4.0 GPa, Poisson's ratio 0.34. The crystal is so anisotropic that the mean is only a rough guide, since Reuss's and Voigt's bounds put the shear modulus between 1.0 and 2.1 GPa."]}, "run_times": {"this_calculation": ["Our DFT code, PBE+D3 relaxation in a fixed cell for the elastic constants, 2 runs (1 atom, 18×18×18 k-mesh, 1 step): 5 s each on 4 vCPUs (AMD EPYC)."]}}